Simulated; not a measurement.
{"fragment": "Si", "formula": "Si", "covered_by": "F*, 12 in the cell, or 10.7 a nm²", "face": "Mo(110)", "about": "Part of a network of reactions for the thermal atomic layer deposition of Mo on itself. The slab was cut from the crystal at rev-vdW-DF2's lattice (a = 3.149 Å), and is 6.7 Å thick, with its lowest 50% of atoms held. In rev-vdW-DF2's tests of this slab with Cl, CO and an adatom, a finer k-mesh than the energies' moved an energy of adsorption by up to 0.03 eV (1.5%), a wider cell (where the site was the same) by 0.02 eV (0.8%), and more held layers by 0.02 eV (0.9%), where the percentages are of those energies' mean size. ", "method": "Plane-wave PAW DFT in our DFT code. rev-vdW-DF2 made the structures and vibrations, from starts that learned potentials proposed, and r²SCAN+rVV10, optB88-vdW and RPBE are single points on those structures. optB88-vdW is close kin to rev-vdW-DF2, so their agreement shows little. RPBE has no dispersion, so it binds large fragments too weakly, to the slab and to each other. A star marks what is adsorbed. Energies are electronic, with no zero-point energy unless they say so. PET-MAD ran with D3 dispersion. The slab is Mo64, with its lowest 32 atoms held, in a cell of 1.12 nm² by 22.5 Å, with a dipole correction. Its k-mesh is 2×2 shifted for structures and 3×3 for energies, which are extrapolated from a Gaussian smearing of 0.2 eV. Each energy had a search for lower electronic states. rev-vdW-DF2's also tested for a magnet, and the other methods have spin only where it found one. In a bond or a structure the slab's atoms are marked (s) and the layer's (l), and z is from the slab's highest atom under the layer alone. Atoms count as bonded within 1.22 times the sum of their covalent radii plus 0.1 Å, and hollows of different stacking aren't told apart. Wavenumbers are with the slab held still, so by the reduced mass the stretch of a bond to one of its atoms is too low, by up to about half where that atom is much the lighter. The layer is held still too, so the stretch of a heavy atom's bond to one of its light atoms can be several times too low. The layer's copies are spectators, and whatever the equation names is added to them. Every structure has that same count, which stay whole on the slab but are arranged anew, and its energy is taken against the layer alone, as its own search arranged it, which needn't be the lowest way. What is added can squeeze the spectators into the rest of a small cell, which can cost more than on a wide face at this coverage. Only a metal atom that is added, bare or in a complex, may bond to spectators, and not if one of its ligands is their like. Any other bond to one counts as another species, and so as another step. Whether such a layer would form, or last at a process's temperature, isn't tested here.", "the_layer_alone_in_rev-vdW-DF2": {"copies_by_their_bonds": {"F to 3 Mo": 8, "F to 2 Mo": 4}}, "known_errors": ["Against 9 binding energies of H, O and small molecules on Ru, Rh and Ir, derived from measurements, the mean absolute error was 0.33 eV (29% of the mean size) in rev-vdW-DF2, 0.49 (43%) in r²SCAN+rVV10, 0.33 (29%) in optB88-vdW and 0.29 (25%) in RPBE. In rev-vdW-DF2, all of them were too strong. RPBE's error is mostly that of NH₃ and two alkanes, which it binds too weakly or not at all. In rev-vdW-DF2, 7 differences between them of over 0.2 eV (0.61 on average) were 25% off, and 100% had the right sign. So rev-vdW-DF2 missed our pass mark (0.2 eV and 25%, with differences under 50% off and 85% right in sign). Trends between faces are barely tested. No measured case had a halogen, a precursor or a large ligand, or was on Mo or a compound.", "No measured case had B, Si, P, a bare cluster or a C–C scission, and the error in an energy of formation grows with each atom.", "That check is of clean faces. Among spectators only two values were checked, water's binding among O on Ru and CO's barrier to burning among O on Rh (with 0.44 of a layer, against the measured 0.5), and the mean absolute error was 0.18 eV (20% of the mean size) in rev-vdW-DF2, 0.33 (37%) in r²SCAN+rVV10, 0.18 (21%) in optB88-vdW and 0.27 (30%) in RPBE. These are too few for a pass.", "A lower arrangement may exist. A fragment that is no step's reactant has seldom had such a start.", "Of 161 random states and tops on covered faces, a search twice as long from another seed found one lower by over 0.1 eV for 29 (18%), by 1.12 eV at most, and only a higher one for 25. It found one for 1 of the 2 that had none.", "In 14 random cases with no spin in the narrower cells, VASP's r²SCAN+rVV10 gave the saddles' heights over their two ends within 0.008 eV of this program's on average (1.0% of their mean size), and 0.04 eV at worst."], "search": "The learned potential PET-MAD relaxed 56 starts, and then 32 changes to the lowest. Another learned potential relaxed the lowest again. DFT relaxed 5 of the proposed structures.", "reaction": "SiH4(g) → Si* + 2 H2(g)", "its_energy_eV": {"covered": {"rev-vdW-DF2": -0.75, "r²SCAN+rVV10": -0.7, "optB88-vdW": -0.59, "RPBE": -0.46, "range": "0.29 eV, 46% of their mean size (0.16 eV without RPBE)", "signs": "agree"}, "clean": {"rev-vdW-DF2": -1.16, "r²SCAN+rVV10": -1.19, "optB88-vdW": -1.05, "RPBE": -0.89}}, "rise_from_the_clean_face_eV": {"rev-vdW-DF2": 0.41, "r²SCAN+rVV10": 0.5, "optB88-vdW": 0.47, "RPBE": 0.42, "range": "0.09 eV, 20% of their mean size (0.09 eV without RPBE)", "signs": "agree"}, "in_rev-vdW-DF2": {"bonded": "Si to 4 Mo", "bonded_on_the_clean_face": "Si to 4 Mo", "bonds_to_the_slab_Å": {"Si1–Mo(s)": [2.43, 2.45, 2.8, 2.81]}, "bader_charge_e": -0.18, "work_function_eV": {"the_layer_alone": 5.59, "with_it": 5.91}, "wavenumbers_cm-1": "155 250 325", "to_the_nearest_spectators_Å": ["Si1–F(l) 3.40", "Si1–F(l) 3.48", "Si1–F(l) 3.96"], "structure_Å": "Si1 0.00 0.00 1.68; Mo(s) -0.86 -1.33 -0.17; Mo(s) -1.82 1.25 -0.06; Mo(s) 1.85 -1.19 -0.05; Mo(s) 0.89 1.33 -0.17; F(l) -3.34 0.59 1.39; F(l) 3.15 -1.46 1.60; F(l) 1.42 3.69 1.66"}, "run_times": ["a search for a fragment's layers with the learned potential PET-MAD (90 atoms): 5,253 s on 16 vCPUs (AMD EPYC).", "anneals by molecular dynamics, and relaxations with a learned potential, and not DFT (76 atoms): 202 s on one shared H100.", "relaxations with a learned potential, and not DFT, 2 runs (76 to 77 atoms): 2 s each on one shared H100.", "rev-vdW-DF2 relaxation of a slab in our DFT code, 10 runs (76 to 77 atoms): 44 to 182 s each on 16 vCPUs (AMD EPYC, Intel Xeon).", "rev-vdW-DF2 single point on a slab in our DFT code, with a search for lower electronic states, 3 runs (76 to 77 atoms): 23 to 242 s each on 16 vCPUs (AMD EPYC).", "a search for a fragment's poses with the learned potential PET-MAD (65 atoms): 43 s on 16 vCPUs (AMD EPYC).", "a search for a fragment's poses among spectators with the learned potential PET-MAD (77 atoms): 210 s on 16 vCPUs (AMD EPYC).", "r²SCAN+rVV10 single point on a slab in our DFT code, with a search for lower electronic states, 2 runs (76 to 77 atoms): 181 to 183 s each on 16 vCPUs (Intel Xeon).", "optB88-vdW single point on a slab in our DFT code, with a search for lower electronic states, 2 runs (76 to 77 atoms): 45 to 55 s each on 16 vCPUs (AMD EPYC, Intel Xeon).", "RPBE single point on a slab in our DFT code, with a search for lower electronic states, 2 runs (76 to 77 atoms): 31 to 75 s each on 16 vCPUs (AMD EPYC, Intel Xeon).", "rev-vdW-DF2 force constants of an adsorbate by finite differences in our DFT code (77 atoms): 163 s on 16 vCPUs (Intel Xeon)."]}